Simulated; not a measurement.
{"formula": "EuAs2O6", "space_group": "P-31m", "property": "band gap", "method": {"name": "HSE06, without phonons or spin–orbit coupling", "program": "our DFT code", "known_error": "In our tests on three rock-salt chalcogenides of divalent europium, HSE06's gap was 1 to 1.5 eV narrower than the measured one, and we have no test on its other compounds."}, "notes": ["With divalent europium this gap depends on the code: VASP's is usually about 0.3 eV narrower than our DFT code's.", "HSE06 with spin–orbit coupling isn't set up here for magnets.", "The remaining notes are on the crystal's structure and ground state.", "r²SCAN can make the volume of a compound of divalent Eu 5% too small.", "Going by its formulas, the lowest mixture of competing phases holds more trivalent Eu than the crystal does. r²SCAN binds that ion too weakly, and so puts the crystal too low against that mixture, by up to about 70 meV per atom.", "r²SCAN can choose the wrong magnetic order in a metal."], "caution": "The crystal's structure or ground state is in some doubt; see the notes after the results.", "values": {"band_gap_eV": 0.89, "gap_type": "direct", "valence_top_at": "Γ", "conduction_bottom_at": "Γ", "least_direct_gap_eV": 0.89, "band_gap_with_spin_orbit_eV": null}, "structure": {"cell": {"a": 4.901, "c": 5.372}, "sites": [["Eu", "1a", 0, 0, 0], ["As", "2d", "1/3", "2/3", 0.5], ["O", "6k", 0.3822, 0, 0.3062]], "relaxed_in": "r²SCAN", "starting_structure": "a calculated one from the Open Quantum Materials Database"}, "ground_state": {"method": "r²SCAN", "program": "our DFT code", "energy_above_hull_meV_per_atom": 48, "band_gap_eV": 0.0, "magnetic_order": "ferromagnetic", "kind_of_order_is_decided_in_this_method": false}, "notes_on_the_results": {"notes": ["Both edges belong to the majority spin.", "The valence bands are as high at M, to within 0.01 eV.", "The structure was relaxed as a metal's, since r²SCAN leaves it no gap.", "The remaining notes are on the crystal's structure and ground state.", "Another structure of this formula, one built by analogy with a form of SrAs₂O₆, in space group P6_3/mcm, lies 6 meV per atom below the crystal.", "The magnetic order is undecided, since the lowest states are too close to rank with confidence.", "r²SCAN puts europium's filled 4f states too high, which often closes a gap, and then makes its magnetic order unreliable. In that functional the crystal's electrons nearly fill whole bands, so the real one may well be a semiconductor."]}, "run_times": {"this_property": ["Our DFT code, HSE06 single point with band energies, 2 runs (9 atoms, 180 k-points, bands at 6 k-points, spin-polarised): 41 to 52 s each on 16 vCPUs (Intel Xeon).", "Our DFT code, PBEsol+U single point (9 atoms, 3×3×3 k-mesh, spin-polarised): 5 s on 4 vCPUs (Intel Xeon).", "Our DFT code, HSE06 single point (9 atoms, 180 k-points, spin-polarised): 36 s on 16 vCPUs (Intel Xeon).", "Together these used 35 vCPU-minutes."]}}